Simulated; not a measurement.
{"formula": "Mg3Rh4Cu", "space_group": "Pmmm", "property": "relaxed structure and formation energy", "method": {"name": "r²SCAN", "program": "dft", "known_error": "On alloys and other crystals with few anions or none in our tests, it missed measured formation enthalpies by 0.05 eV per atom and volumes by 1.5% on average. Its competing phases and elements may have used any of our builds. Put on one zero, their energies agreed within 0.13 meV per atom in nine of ten, but about one magnetic run in fifty ended in another state."}, "notes": ["A learned potential took the relaxation's first steps, and DFT finished it. No distortion of lower symmetry was looked for, except any that an order of spins or orbitals brings, so the crystal may be unstable against one.", "The hull is built from a list of measured and predicted phases of these elements, in the same method. Most of those were relaxed by a learned potential and then loosely by DFT, which in a few left the potential's cell as it was.", "In our tests the cohesive energies of 22 transition metals missed by 0.4 eV per atom on average, and a compound carries its elements' errors in proportion.", "The states at the Fermi level are averaged over about 0.1 eV.", "A label such as Mg1 counts that element's sites, in the structure's order.", "The formation energy is relative to hcp Mg, fcc Rh and fcc Cu.", "Our list of phases has no other structure of this formula, so none was compared."], "caution": "Some of these results are doubtful; see the notes after them.", "values": {"formation_energy_eV_per_atom": -0.31, "energy_above_hull_meV_per_atom": 48, "cohesive_energy_eV_per_atom": 4.16, "band_gap_eV": 0.0, "states_at_fermi_level_per_eV_per_atom": 0.72, "unenhanced_sommerfeld_coefficient_mJ_per_K2_per_mol_of_atoms": 1.7, "density_g_per_cm3": 8.04, "volume_Å3_per_atom": 14.15, "magnetic_order": "antiferromagnetic", "kind_of_order_is_decided_in_this_method": false, "net_moment_μB_per_formula_unit": 0.0, "dimensions_of_bonding": 3, "is_polar": false, "nearest_neighbours_Å": {"Rh–Cu": 2.57, "Mg–Rh": 2.63}, "neighbours": {"Mg1": "8 Rh (4 at 2.64 and 4 at 2.72 Å) and 6 Mg at 3.06 Å", "Mg2": "8 Rh (2 at 2.63, 4 at 2.64 and 2 at 2.66 Å), 2 Cu at 3.03 Å and 4 Mg at 3.06 Å", "Rh1": "8 Mg (4 at 2.64 and 4 at 2.66 Å) and 6 Rh (2 at 3.06 and 4 at 3.11 Å)", "Rh2": "4 Mg at 2.63 Å, 4 Cu at 2.64 Å and 6 Rh (4 at 2.98 and 2 at 3.06 Å)", "Rh3": "2 Cu at 2.57 Å, 6 Mg (4 at 2.64 and 2 at 2.72 Å) and 6 Rh (2 at 2.98, 2 at 3.06 and 2 at 3.11 Å)", "Cu": "8 Rh (4 at 2.57 and 4 at 2.64 Å) and 4 Mg at 3.03 Å"}, "shortest_distances_of_other_pairs_Å": {"Cu–Cu": 3.06}, "lowest_mixture_of_other_formulas": [{"formula": "MgRh", "space_group": "Pm-3m", "share_of_atoms": 0.625, "formation_energy_eV_per_atom": -0.467, "structure_is_from": "the Materials Project"}, {"formula": "MgRh3", "space_group": "Imm2", "share_of_atoms": 0.25, "formation_energy_eV_per_atom": -0.267, "structure_is_from": "the Materials Project"}, {"formula": "Cu", "share_of_atoms": 0.125}], "energy_above_that_mixture_meV_per_atom": 48}, "structure": {"cell": {"a": 3.059, "b": 4.294, "c": 8.62}, "sites": [["Mg", "1a", 0, 0, 0], ["Mg", "2r", 0, 0.5, 0.2523], ["Rh", "1f", 0.5, 0.5, 0], ["Rh", "1h", 0.5, 0.5, 0.5], ["Rh", "2s", 0.5, 0, 0.2606], ["Cu", "1c", 0, 0, 0.5]], "relaxed_in": "r²SCAN", "before_relaxation": {"source": "a calculated one from the Alexandria database", "space_group": "Pmmm", "cell": {"a": 3.112, "b": 4.331, "c": 8.699}, "sites": [["Mg", "1a", 0, 0, 0], ["Mg", "2r", 0, 0.5, 0.2522], ["Rh", "1f", 0.5, 0.5, 0], ["Rh", "1h", 0.5, 0.5, 0.5], ["Rh", "2s", 0.5, 0, 0.26], ["Cu", "1c", 0, 0, 0.5]]}}, "notes_on_the_results": {"notes": ["The magnetic order is undecided, since the lowest states are too close to rank with confidence. DFT often gives a metal weak moments that the real one lacks, so this one's may not be real."]}, "run_times": {"relaxation_and_ground_state": ["The learned potential PET-MAD, first guess at the structure, which DFT may not use (8 atoms): 12 s on 4 vCPUs (AMD EPYC).", "r²SCAN single point, 12 runs: from 16 s (8 atoms, 80 k-points, spin-polarised) to 88 s (16 atoms, 128 k-points, spin-polarised, light settings) on 4 vCPUs (Intel Xeon), summing to 7.0 min.", "r²SCAN single point, 12 runs (spin-polarised): from 13 s (16 atoms, 140 k-points, light settings) to 69 s (16 atoms, 352 k-points) on 16 vCPUs, summing to 6.9 min.", "r²SCAN relaxation, 4 runs: from 14 s (8 atoms, 704 k-points, 4 steps) to 56 s (16 atoms, 352 k-points, spin-polarised, 4 steps) on 16 vCPUs (Intel Xeon), summing to 2.1 min.", "r²SCAN single point with band energies (16 atoms, 352 k-points, bands at 210 k-points, spin-polarised): 97 s on 16 vCPUs (Intel Xeon).", "Together these used 3.3 vCPU-hours."]}}